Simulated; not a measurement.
{"formula": "LaPt4CuGa2", "space_group": "R-3m", "property": "optical response and colour of a metal", "method": {"name": "r²SCAN", "program": "dft", "known_error": "In our tests on 21 metals, its reflectance near 633 nm missed the measured one by 4 percentage points in the median, but by 19 to 28 in copper, TiN and AuAl₂, and in an earlier test by 38 in VN."}, "notes": ["The spectrum is that of independent particles, without local fields or spin–orbit coupling. The free electrons' damping isn't calculated, but taken as 0.1 eV. The transitions between bands are smeared by 0.1 eV, and their lifetimes, which would smooth peaks and dips, are left out.", "A reflectance is a flat surface's at normal incidence, and the colour is that of its mirror reflection in daylight. They and ε are means over polarisations. The film is free-standing and has that mean ε, and the sunlight is AM1.5G. The sphere is far smaller than the wavelength, and a value for a range is a mean over photon energy.", "r²SCAN misplaces the f levels of La, so the transitions from or to them are unreliable.", "The lowest plasmon is taken as the first energy at which ε₁ rises through zero with an ε₂ under 2, or under 5 if that zero is sharp. The strongest peak of energy loss can lie far higher. Over 8 eV ε₁ often grazes zero, so the plasmon can be many eV wide, and another zero could have counted. Its energy hasn't been tested against measurement."], "structure": {"cell": {"a": 4.251, "c": 26.755}, "sites": [["La", "3a", 0, 0, 0], ["Pt", "6c", 0, 0, 0.1345], ["Pt", "6c", 0, 0, 0.4056], ["Cu", "3b", 0, 0, 0.5], ["Ga", "6c", 0, 0, 0.2364]], "relaxed_in": "r²SCAN", "starting_structure": "a calculated one from the Alexandria database"}, "values": {"unscreened_plasma_energy_of_free_electrons_eV": 4.68, "least_unscreened_plasma_energy_over_polarisations_eV": 3.2, "polarisation_of_plasmon_and_onset": "across c", "lowest_plasmon_eV": 12.84, "interband_onset_eV": null, "reflectance_percent": {"450 nm": 51, "550 nm": 57, "633 nm": 66, "650 nm": 66}, "permittivity_at_633_nm": {"ε1": -9.7, "ε2": 19}, "interband_ε2": {"0.5 eV": 67, "0.75 eV": 48, "1 eV": 38, "1.25 eV": 31, "1.5 eV": 27, "2 eV": 18, "3 eV": 12, "5 eV": 6.8}, "plasmonic_quality_−ε1/ε2_at_633_nm": 0.5, "colour_CIELAB": {"L*": 81, "a*": 2, "b*": 7, "C*": 8}, "sunlight_absorbed_by_an_opaque_piece_percent": 36, "daylight_through_a_10_nm_film_percent": 27, "width_of_hyperbolic_range_eV": 0.0, "absorption_of_a_small_sphere_in_water_um2_per_um3": {"400 to 700 nm": 19, "700 to 1350 nm": 3.9}, "mean_interband_ε2_from_800_to_2500_nm": 40}, "ground_state": {"method": "r²SCAN", "program": "dft", "energy_above_hull_meV_per_atom": 62, "magnetic_order": "none"}, "notes_on_the_results": {"notes": ["The free electrons' plasma energy is 4.68 eV (5.3 across c and 3.2 along c). The plasmon is given for light polarised across c, where the crystal conducts best. That polarisation's ε₁ first rises through zero at 4.40 eV, but with an ε₂ of 6.6 that is too damped to count as a plasmon. The lowest zero that is sharp, or has little loss, is the plasmon at 12.84 eV.", "For light polarised across c, the ε₂ of the transitions between bands is already over 1 at 0.3 eV, the lowest energy that is looked at, so no onset is given. A clear window, in which it stays under 1 just above the plasmon, is looked for only where the plasmon lies under 5 eV.", "At 633 nm, depending on the polarisation, it reflects 66% across c and 64% along c, a contrast of 2 points.", "Between 0.5 and 5 eV, a small sphere of it in water absorbs with its most prominent peak at 4.18 eV, where its cross-section for each volume is 67 μm² per μm³ and ε is −1.8 + 4.8i for the polarisation that absorbs most. The sphere's plasmon needs ε₁ near −3.5 and a small ε₂.", "From 5.17 eV to 6.85 eV, ε₁ is negative for one polarisation and positive for another, and that is the widest of several such stretches. But to count as hyperbolic it has to be larger in size than ε₂ in both, and no such range is 0.05 eV wide. Within that stretch it comes nearest at 6.44 eV, where ε is −0.76 + 5.3i across c and 1.0 + 5.5i along c."]}, "run_times": {"this_property": ["r²SCAN single point with independent-particle optics (8 atoms, 400 k-points, 140 bands, k·p interpolation between the k-points): 77 s on 4 vCPUs (AMD EPYC)."]}}